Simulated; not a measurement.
{"formula": "Rb2CdP2O7", "space_group": "P2_1/c", "property": "effective masses", "method": {"name": "r²SCAN without spin–orbit coupling or phonons, as the bare bands' conductivity masses, averaged over each edge's carriers at 300 K", "program": "The DFT code and BoltzTraP2 26.3.1", "known_error": "We have no test on bands as narrow as its holes', whose masses depend strongly on the functional, and whose real carriers often hop as small polarons, while in our tests the electrons' masses of 12 semiconductors were 8% off HSE06's."}, "notes": ["A carrier's mass is the harmonic mean over directions.", "The distance to the next band is the least at one k-point, among the states within 0.1 eV of the edge.", "A density-of-states mass gives the effective density of states at 300 K, and can lie under the conductivity mass where a band isn't parabolic.", "Values are capped at 50 mₑ. A heavier mass is only rough, and the interpolation's noise can make it far too light.", "Coordinates of k are in the reciprocal axes of the conventional cell.", "The remaining notes are on the crystal's structure and ground state.", "The gap in r²SCAN is typically 20 to 30% too narrow, by our tests."], "structure": {"cell": {"a": 5.391, "b": 9.946, "c": 15.614, "beta": 92.59}, "sites": [["Rb", "4e", 0.2152, 0.1553, 0.0749], ["Rb", "4e", 0.2373, 0.0204, 0.389], ["Cd", "4e", 0.2397, 0.1142, 0.8126], ["P", "4e", 0.2607, 0.7249, 0.2733], ["P", "4e", 0.2549, 0.7451, 0.5873], ["O", "4e", 0.016, 0.7037, 0.7876], ["O", "4e", 0.0893, 0.6232, 0.6001], ["O", "4e", 0.162, 0.659, 0.0189], ["O", "4e", 0.2439, 0.6646, 0.1764], ["O", "4e", 0.294, 0.6017, 0.3303], ["O", "4e", 0.4798, 0.6795, 0.782], ["O", "4e", 0.4712, 0.2082, 0.9188]], "relaxed_in": "r²SCAN", "starting_structure": "a calculated one from the Materials Project"}, "values": {"electron_mass_mₑ": 0.55, "electron_masses_by_direction_mₑ": {"along a": 0.49, "along b": 0.5, "normal to the ab plane": 0.72}, "electron_density_of_states_mass_mₑ": 0.55, "effective_density_of_conduction_states_at_300_K_per_cm3": 1e+19, "conduction_bottom_at": "Γ", "distance_to_the_next_conduction_band_eV": 0.23, "hole_mass_mₑ": 16, "hole_masses_by_direction_mₑ": {"normal to the bc plane": 5.9, "along b": "over 50", "along c": "over 50"}, "hole_density_of_states_mass_mₑ": 14, "effective_density_of_valence_states_at_300_K_per_cm3": 1.3e+21, "valence_top_at": "zone-boundary point k = (0.5, 0, 0)", "distance_to_the_next_valence_band_eV": 0.0}, "ground_state": {"method": "r²SCAN", "program": "dft", "energy_above_hull_meV_per_atom": 0, "magnetic_order": "none"}, "notes_on_the_results": {"notes": ["Holes, whose edge lies at the zone-boundary point k = (0.5, 0, 0): 5.89 mₑ normal to the bc plane, 92 along b and 160 along c, with a harmonic mean of 16.1. Their density-of-states mass, with all bands and valleys, is 14.0 mₑ. At the edge's own wavevector, the next band lies 0.01 eV lower. Among the states within 0.1 eV of the edge, that vertical distance falls to zero."]}, "run_times": {"this_property": ["r²SCAN single point with band energies, 6 runs (48 atoms, 16 k-points): from 22 s (bands at 22 k-points) to 2.2 min (bands at 320 k-points) on 16 vCPUs (AMD EPYC), summing to 8.9 min.", "BoltzTraP2, band interpolation and Boltzmann transport (48 atoms, 13 bands, 354 irreducible k-points): 11 s on 4 vCPUs (AMD EPYC).", "Together these used 2.4 vCPU-hours."]}}